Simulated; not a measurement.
{"formula": "Ba2SnO4", "space_group": "I4/mmm", "property": "Seebeck coefficient against doping and temperature", "of": {"carriers": "electrons"}, "method": {"name": "Boltzmann equation at a constant relaxation time, on r²SCAN's bands with spin–orbit coupling", "program": "The DFT code and BoltzTraP2 26.3.1", "known_error": "In our only tests with gaps over 1 eV in r²SCAN, on three oxides and TiCoSb, whose gaps reach 2.2 eV, it fell short of all 14 measured coefficients, typically by a third."}, "notes": ["BoltzTraP2 interpolated the bands from 158 k-points that symmetry leaves distinct, and misses further points near the edges by about 1 meV.", "Each mass is that of one parabolic band with as many electrons and the same conductivity or Seebeck coefficient.", "The values without an axis are for grains of all orientations side by side.", "While one sign of carrier conducts, the coefficient depends on how the relaxation time changes with energy, and not on its length. The second set of values has scattering in proportion to the density of states, which in doped crystals missed measurements by more, nearly always falling short, and sometimes had the wrong sign.", "Doping only moves the Fermi level in the static crystal's bands, which is crude at 10²¹ per cm³. Phonon drag and polarons are left out, and whether the crystal can be so doped or so heated isn't calculated.", "The remaining notes are on the crystal's structure and ground state.", "The gap in r²SCAN is typically 20 to 30% too narrow, by our tests."], "caution": "Some of these results are doubtful; see the notes after them.", "structure": {"cell": {"a": 4.159, "c": 13.311}, "sites": [["Ba", "4e", 0, 0, 0.3538], ["Sn", "2a", 0, 0, 0], ["O", "4c", 0, 0.5, 0], ["O", "4e", 0, 0, 0.1552]], "relaxed_in": "r²SCAN", "starting_structure": "a measured one from the Crystallography Open Database"}, "values": {"net_doping_per_cm3": [1e+18, 1e+19, 1e+20, 1e+21], "seebeck_coefficient_microvolt_per_K": {"300 K": [-376, -188, -57, null], "600 K": [-467, -273, -107, null], "900 K": [-523, -327, -150, null]}, "seebeck_coefficient_with_scattering_by_density_of_states_microvolt_per_K": {"300 K": [-325, -145, -32, null], "600 K": [-414, -222, -65, null], "900 K": [-465, -270, -94, null]}, "seebeck_coefficient_by_axis_microvolt_per_K": {"a": {"300 K": [-377, -190, -59, null], "600 K": [-471, -276, -112, null], "900 K": [-530, -334, -159, null]}, "c": {"300 K": [-372, -184, -51, null], "600 K": [-458, -264, -94, null], "900 K": [-506, -309, -125, null]}}, "conductivity_over_relaxation_time_1e18_per_ohm_m_s": {"300 K": [0.069, 0.68, 6.2, null], "600 K": [0.065, 0.65, 6.1, null], "900 K": [0.062, 0.62, 5.8, null]}, "conductivity_over_relaxation_time_by_axis_1e18_per_ohm_m_s": {"a": {"300 K": [0.07, 0.7, 6.7, null], "600 K": [0.068, 0.68, 6.6, null], "900 K": [0.066, 0.66, 6.4, null]}, "c": {"300 K": [0.065, 0.64, 5.4, null], "600 K": [0.06, 0.59, 5.1, null], "900 K": [0.053, 0.53, 4.6, null]}}, "fermi_level_above_the_conduction_band_bottom_eV": {"300 K": [-0.05, 0.02, 0.18, null], "600 K": [-0.15, -0.02, 0.17, null], "900 K": [-0.28, -0.09, 0.14, null]}, "conductivity_mass_in_electron_masses": {"300 K": [0.41, 0.42, 0.45, null], "600 K": [0.43, 0.43, 0.46, null], "900 K": [0.45, 0.46, 0.49, null]}, "seebeck_mass_in_electron_masses": {"300 K": [0.4, 0.4, 0.41, null], "600 K": [0.41, 0.41, 0.42, null], "900 K": [0.42, 0.42, 0.44, null]}, "highest_power_factor_over_relaxation_time_1e10_W_per_m_K2_s": {"300 K": 2.6, "600 K": 7.1, "900 K": 14}, "doping_at_that_power_factor_per_cm3": {"300 K": 2e+19, "600 K": 6e+19, "900 K": 6e+20}, "seebeck_coefficient_at_that_power_factor_microvolt_per_K": {"300 K": -129, "600 K": -135, "900 K": -72}, "with_a_coefficient_of_at_least_100_microvolt_per_K": {"highest_power_factor_over_relaxation_time_1e10_W_per_m_K2_s": {"900 K": 13}, "doping_at_that_power_factor_per_cm3": {"900 K": 2e+20}, "seebeck_coefficient_at_that_power_factor_microvolt_per_K": {"900 K": -118}}, "gap_of_these_bands_eV": 3.45}, "ground_state": {"method": "r²SCAN", "program": "dft", "energy_above_hull_meV_per_atom": 0, "magnetic_order": "none"}, "notes_on_the_results": {"notes": ["The bands have a gap of 3.45 eV, against a gap of 3.45 eV without spin–orbit coupling.", "Within 0.3 eV of their bottom, the conduction bands have minima at Γ (one valley).", "A null Seebeck coefficient at one doping is where the Fermi level would lie over 0.5 eV beyond the gap, which wasn't calculated.", "The highest power factor is sought among the dopings of 10¹⁷ to 10²¹ per cm³ that give the coefficient the carriers' own sign, and leave the Fermi level within 0.5 eV of the gap. At 900 K it is still rising at one of those limits. At 900 K its coefficient is under 100 μV/K in size, so the carriers' own conduction of heat would leave a poor thermoelectric."]}, "run_times": {"this_property": ["r²SCAN+SOC single point with band energies, 2 runs (7 atoms, 72 k-points): 12 s (bands at 48 k-points) and 21 s (bands at 131 k-points) on 16 vCPUs.", "r²SCAN+SOC single point with band energies (7 atoms, 72 k-points, bands at 19 k-points): 24 s on 4 vCPUs (Intel Xeon).", "BoltzTraP2, band interpolation and Boltzmann transport (7 atoms, 9 bands, 158 irreducible k-points): 6 s on 4 vCPUs (AMD EPYC).", "BoltzTraP2, band interpolation and search for valleys (7 atoms, 9 bands, 158 irreducible k-points): 4 s on 4 vCPUs (AMD EPYC).", "Together these used 11 vCPU-minutes."]}}